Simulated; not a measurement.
{"formula": "DyCo6Ge6", "space_group": "P6/mmm", "property": "plasma frequency and Fermi velocity", "method": {"name": "r²SCAN", "program": "Our DFT code and BoltzTraP2 26.3.1", "known_error": "In our tests on 28 metals, its plasma frequencies missed the measured ones by 13% in the median and were mostly too high, most of all in the magnets Fe and FeSn, at 1.7 and 2.6 times the measured."}, "notes": ["BoltzTraP2 interpolated the bands from 207 irreducible k-points. The sums over the Fermi surface are at 300 K, without spin–orbit coupling, averaged over magnetic domains. The plasma frequency is Drude's, unscreened. All electrons are taken to have one mean free path λ, which isn't calculated. Correlations that make electrons heavier are left out.", "These are the figures of the magnetic order that is given, and can change much with that order.", "The remaining notes are on the crystal's structure and ground state.", "Dy is calculated as trivalent, with its 4f electrons held in the core, so their moment and levels are left out. Its PAW file is pslibrary's, regenerated with an added f projector that was set by agreement with VASP.", "r²SCAN puts the magnetic metals Cr, Fe and Co too low in energy beside many of their compounds, so one that has been made can seem unstable, most of all where that element is among its competing phases.", "r²SCAN can give a metal moments that are too large, or that the real one lacks, and can choose the wrong order."], "caution": "The crystal's structure or ground state is in some doubt; see the notes after the results.", "structure": {"cell": {"a": 5.067, "c": 7.781}, "sites": [["Dy", "1a", 0, 0, 0], ["Co", "6i", 0.5, 0, 0.2511], ["Ge", "2c", "1/3", "2/3", 0], ["Ge", "2d", "1/3", "2/3", 0.5], ["Ge", "2e", 0, 0, 0.3454]], "relaxed_in": "r²SCAN", "starting_structure": "a calculated one from the Materials Project"}, "values": {"plasma_frequency_eV": 2.16, "rms_fermi_velocity_1e5_m_per_s": 3.29, "resistivity_times_mean_free_path_1e-16_ohm_m2": 37.1, "lowest_plasma_frequency_eV": 1.7, "highest_plasma_frequency_eV": 2.87, "resistivity_times_mean_free_path_along_best_axis_1e-16_ohm_m2": 22.3, "resistivity_times_mean_free_path_along_worst_axis_1e-16_ohm_m2": 55.6}, "ground_state": {"method": "r²SCAN", "program": "our DFT code", "energy_above_hull_meV_per_atom": 78, "magnetic_order_without_4f_moments": "antiferromagnetic"}, "notes_on_the_results": {"notes": ["The plasma frequency is 1.70 eV in the ab plane and 2.87 along c, with a root mean square of 2.16. On their own k-mesh, these sums have 0.22 states per eV and atom at the Fermi level.", "The resistivity times λ is 55.6 × 10⁻¹⁶ Ω m² in the ab plane and 22.3 along c, with a harmonic mean of 37.1.", "The remaining notes are on the crystal's structure and ground state.", "Another structure of this formula, one built by analogy with a form of DyFe₆Ge₆, in space group Cmc2_1, lies 5 meV per atom below the crystal."]}, "run_times": {"this_property": ["Our DFT code, r²SCAN single point with band energies, 3 runs (13 atoms, 600 k-points, spin-polarised): from 68 s (bands at 93 k-points) to 99 s (bands at 320 k-points) on 16 vCPUs (AMD EPYC), summing to 4.2 min.", "BoltzTraP2, band interpolation and Boltzmann transport, 2 runs (13 atoms, 12 bands): 4 s (207 irreducible k-points) and 5 s (93 irreducible k-points) on 4 vCPUs (Intel Xeon).", "Together these used 67 vCPU-minutes."]}}